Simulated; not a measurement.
{"formula": "GeS2", "space_group": "I4_1/acd", "property": "point defect", "of": {"defect": "Sb on Ge's site"}, "method": {"name": "HSE06 supercell at one k-point, with the atoms held where r²SCAN+rVV10 left them after a search in PBEsol, and corrected for its size", "program": "VASP 6.6.1, with our DFT code for the band gap and the permittivities, and pydefect 0.10.1 for the correction", "known_error": "Twenty donors' levels were 0.13 eV from measured ones on average, but the eight deeper than 0.1 eV were 0.3 off and the worst 1.2."}, "notes": ["Charges from +1 to −1 were calculated, in a supercell of 48 atoms whose images lie 11.0 Å apart. There, at one mean-value k-point, away from Γ, VASP relaxed twelve defect structures with PBEsol, and then, with r²SCAN+rVV10, the best at each charge that the defect held. A relaxation stops, often at its first step in the second functional, once it is predicted to gain under 4 meV more in the first or 8 meV in the second, and that gain is counted. One that runs out of steps may have up to 50 meV left. The size correction (after Kumagai and Oba) uses a static permittivity of 6.4 to 6.8 by axis.", "Only the nearest neighbours are listed, so longer bonds may be left out.", "The remaining notes are on the crystal's structure and ground state.", "The gap in r²SCAN+rVV10 is typically 20 to 30% too narrow, by our tests."], "caution": "Some of these results are doubtful; see the notes after them.", "structure": {"origin_choice": 2, "cell": {"a": 11.046, "c": 18.837}, "sites": [["Ge", "32g", 0.0943, 0.1247, 0.3109], ["S", "16d", 0, 0.25, 0.0137], ["S", "16e", 0.2125, 0, 0.25], ["S", "32g", 0.0307, 0.0136, 0.8759]], "relaxed_in": "r²SCAN+rVV10", "starting_structure": "a calculated one from the Materials Project"}, "values": {"host_band_gap_eV": 3.36, "stable_charges": [1, 0, -1], "transition_levels": [{"charges": "+1/0", "above_valence_band_eV": 1.86, "below_conduction_band_eV": 1.49}, {"charges": "0/-1", "above_valence_band_eV": 2.08, "below_conduction_band_eV": 1.28}]}, "ground_state": {"method": "r²SCAN+rVV10", "program": "our DFT code", "energy_above_hull_meV_per_atom": 0, "magnetic_order": "none"}, "notes_on_the_results": {"notes": ["VASP then ran HSE06 on three of the defect's structures and on the perfect cell, with the atoms held. Those are the states that were stable in r²SCAN or might become so, and the hybrid hasn't tested any other charge. The valence-band top is the perfect cell's highest level, moved by r²SCAN's step from its k-point to the true top, and the gap of 3.4 eV is HSE06's by our DFT code.", "As the Fermi level rises through the gap, the defect's charge goes from +1 to 0, then −1. (+1/0) lies 1.86 eV above the valence-band top and 1.49 eV below the conduction-band bottom. (0/−1) lies 2.08 eV above the valence-band top and 1.28 eV below the conduction-band bottom.", "Counting from the valence-band top, the study from r²SCAN+rVV10's energies, in the same gap, has (+1/0) at 1.71 eV; (0/−1) at 1.99 eV.", "At a charge of +1, it has 4 S at 2.37 Å, where Ge had 4 S at 2.22 Å. At a charge of 0, with one unpaired electron and 78% of the atoms' spin on two S and one Sb, it has 4 S at 2.41 to 2.54 Å, where Ge had 4 S at 2.22 Å. At a charge of −1, it has 4 S at 2.51 to 2.72 Å, where Ge had 4 S at 2.22 Å, and lies 0.8 Å off the site, and 2 S atoms have moved 0.7 to 0.9 Å off their sites.", "The charge 0 is stable by only 0.11 eV, which is within this method's error, so it may not be stable at all. HSE06 often makes so wide a gap too narrow, by a few tenths of an eV or, in the widest, by over 2 eV, so levels may lie further from one edge or both than is given, and one just inside the true gap may be missed.", "Another form of this crystal is 2 meV per atom lower, so this one may be unstable to a distortion that this supercell can't hold."]}, "run_times": {"this_property": ["Our DFT code, r²SCAN single point (48 atoms, 2×2×2 k-mesh): 22 s on 4 vCPUs (AMD EPYC).", "Our DFT code, r²SCAN single point (48 atoms, 32 k-points): 20 s on 16 vCPUs (AMD EPYC).", "Our DFT code, r²SCAN single point with band energies, 4 runs (48 atoms): from 15 s (16 k-points, bands at 4 k-points) to 40 s (2×2×2 k-mesh, bands at 31 k-points) on 16 vCPUs (AMD EPYC), summing to 99 s.", "Our DFT code, HSE06 single point with band energies (48 atoms, 9 k-points, bands at 2 k-points): 3.8 min on 32 vCPUs (AMD EPYC).", "Our DFT code, r²SCAN DFPT Γ-point phonons, permittivity and Born charges with their ground state (48 atoms, 16 k-points, further k-points of its own for the field's response): 4.5 min on 16 vCPUs (AMD EPYC).", "pydefect, finite-size charge corrections, 13 runs: 2 to 3 s each on 4 vCPUs, summing to 33 s.", "Its runs, timed or not, include those on the perfect crystal, and the semilocal search for the defect's structures."]}}